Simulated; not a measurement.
{"series": "Core levels of hydroxylated (0001) faces of semiconductors", "what_changes": "the compound", "about": "These values are gathered from the members' own records, and the series may have further members that aren't given here. A pair of members is compared in the methods that have both. The methods disagree on it if two put it in opposite orders, each by more than any stated margin, and it's otherwise too close to tell if one is within that margin. Signs are counted likewise. A percentage is null where the mean size is within the margin. Agreement between methods doesn't show that they're right.", "quantities": [{"quantity": "O 1s binding energy from the clean face's vacuum level, in eV", "methods_and_checks": ["Plane-wave PAW DFT in VASP 6.6.1, as the difference of total energies with and without a core hole, corrected on a surface for the hole's periodic images. Each functional takes the same structure, which r²SCAN+rVV10 in our DFT code relaxed, mostly from a learned potential's proposal. Each element's binding energies are tied to one measured line, so the functionals' agreement on their size shows little, and it's their changes between members that test them. The runs have a frozen core, and on our test molecules r²SCAN's 2p shifts of Al, Si, P and S were on average 6 to 7% larger than all-electron PySCF's, by up to 0.6 eV, and some metals' were off by as large a share or more. A small shift whose initial- and final-state parts nearly cancel can be off by a larger one. A member with unlike atoms of an element gives the sort that its note names. Unless the quantity names an element, that atom can be of another element from one member to the next, as the one that binds comes first. Outside metals each face has its own zero, its vacuum level, so a change of binding energy between faces includes that of their potentials, and spectra wouldn't show it as it stands. Members can differ in their site and coverage, and their own records have the known errors."], "members": [{"member": "4H-SiC(0001), with one OH on each top Si atom", "note": "1s of O bonded to H and Si", "r²SCAN": 536.83, "HSE06": 536.8, "PBEsol": 536.77}, {"member": "AlN(0001), with OH on three in four of the top Al atoms and H₂O on the rest", "note": "1s of O bonded to H and Al; its own record has a doubt; its sort is unchecked against measurements", "r²SCAN": 536.32, "HSE06": 536.27, "PBEsol": 536.28}, {"member": "GaN(0001), with OH on three in four of the top Ga atoms and H₂O on the rest", "note": "1s of O bonded to 2 H and Ga; its own record has a doubt; its sort is unchecked against measurements", "r²SCAN": 538.25, "HSE06": 538.3, "PBEsol": 538.1}], "agreement": {"margin": 0.1, "all methods": {"on_each_member's_sign": {"agree": 3, "disagree": 0}, "on_each_pair's_order": {"agree": 3, "disagree": 0}}, "HSE06 against r²SCAN": {"on_each_member's_sign": {"agree": 3, "disagree": 0}, "on_each_pair's_order": {"agree": 3, "disagree": 0}, "mean_difference": -0.01, "mean_absolute_difference_as_percent_of_the_mean_size": 0.0, "mean_absolute_difference_in_changes_between_members_as_percent_of_their_mean_size": 5.2}, "PBEsol against r²SCAN": {"on_each_member's_sign": {"agree": 3, "disagree": 0}, "on_each_pair's_order": {"agree": 3, "disagree": 0}, "mean_difference": -0.0833, "mean_absolute_difference_as_percent_of_the_mean_size": 0.0, "mean_absolute_difference_in_changes_between_members_as_percent_of_their_mean_size": 5.7}}}, {"quantity": "shift from the substrate's own line, of a top atom of the substrate's cation, metal or semiconductor, in eV", "methods_and_checks": ["Plane-wave PAW DFT in VASP 6.6.1, as the difference of total energies with and without a core hole, corrected on a surface for the hole's periodic images. Each functional takes the same structure, which r²SCAN+rVV10 in our DFT code relaxed, mostly from a learned potential's proposal. Each element's binding energies are tied to one measured line, so the functionals' agreement on their size shows little, and it's their changes between members that test them. The runs have a frozen core, and on our test molecules r²SCAN's 2p shifts of Al, Si, P and S were on average 6 to 7% larger than all-electron PySCF's, by up to 0.6 eV, and some metals' were off by as large a share or more. A small shift whose initial- and final-state parts nearly cancel can be off by a larger one. A member with unlike atoms of an element gives the sort that its note names. Unless the quantity names an element, that atom can be of another element from one member to the next, as the one that binds comes first. Outside metals each face has its own zero, its vacuum level, so a change of binding energy between faces includes that of their potentials, and spectra wouldn't show it as it stands. Members can differ in their site and coverage, and their own records have the known errors."], "members": [{"member": "4H-SiC(0001), with one OH on each top Si atom", "note": "2p3/2 of Si bonded to O and 3 C", "r²SCAN": 0.38, "HSE06": 0.35, "PBEsol": 0.32}, {"member": "AlN(0001), with OH on three in four of the top Al atoms and H₂O on the rest", "note": "2p3/2 of Al bonded to O and 3 N; its own record has a doubt; its sort is unchecked against measurements. Its polar slab has a field that, by a PBEsol test of one ending, lowers the top's lines against the substrate's own by roughly 0.55 eV, which can be most of a shift.", "r²SCAN": -0.21, "HSE06": -0.21, "PBEsol": -0.21}, {"member": "GaN(0001), with OH on three in four of the top Ga atoms and H₂O on the rest", "note": "2p3/2 of Ga bonded to O and 3 N; its own record has a doubt; its sort is unchecked against measurements. Its polar slab has a field that, by a PBEsol test of one ending, lowers the top's lines against the substrate's own by roughly 0.2 eV, which can be most of a shift.", "r²SCAN": -0.06, "HSE06": -0.06, "PBEsol": -0.05}, {"member": "hydroxylated wurtzite ZnO(0001), with 5.6 bridging OH per nm²", "note": "2p3/2 of Zn bonded to 5 O; its own record has a doubt. Its polar slab has a field that, by a PBEsol test of one ending, lowers the top's lines against the substrate's own by roughly 0.2 eV, which can be most of a shift.", "r²SCAN": 0.46, "HSE06": 0.55, "PBEsol": 0.35}], "agreement": {"margin": 0.1, "all methods": {"on_each_member's_sign": {"agree": 3, "disagree": 0, "too_close_to_tell": 1}, "on_each_pair's_order": {"agree": 5, "disagree": 0, "too_close_to_tell": 1}}, "HSE06 against r²SCAN": {"on_each_member's_sign": {"agree": 3, "disagree": 0, "too_close_to_tell": 1}, "on_each_pair's_order": {"agree": 5, "disagree": 0, "too_close_to_tell": 1}, "mean_difference": 0.015, "mean_absolute_difference_as_percent_of_the_mean_size": 10.8, "mean_absolute_difference_in_changes_between_members_as_percent_of_their_mean_size": 14.7}, "PBEsol against r²SCAN": {"on_each_member's_sign": {"agree": 3, "disagree": 0, "too_close_to_tell": 1}, "on_each_pair's_order": {"agree": 5, "disagree": 0, "too_close_to_tell": 1}, "mean_difference": -0.04, "mean_absolute_difference_as_percent_of_the_mean_size": 16.2, "mean_absolute_difference_in_changes_between_members_as_percent_of_their_mean_size": 17.1}}}, {"quantity": "shift from the substrate's own line, of a top atom of the substrate's anion, in eV", "methods_and_checks": ["Plane-wave PAW DFT in VASP 6.6.1, as the difference of total energies with and without a core hole, corrected on a surface for the hole's periodic images. Each functional takes the same structure, which r²SCAN+rVV10 in our DFT code relaxed, mostly from a learned potential's proposal. Each element's binding energies are tied to one measured line, so the functionals' agreement on their size shows little, and it's their changes between members that test them. The runs have a frozen core, and on our test molecules r²SCAN's 2p shifts of Al, Si, P and S were on average 6 to 7% larger than all-electron PySCF's, by up to 0.6 eV, and some metals' were off by as large a share or more. A small shift whose initial- and final-state parts nearly cancel can be off by a larger one. A member with unlike atoms of an element gives the sort that its note names. Unless the quantity names an element, that atom can be of another element from one member to the next, as the one that binds comes first. Outside metals each face has its own zero, its vacuum level, so a change of binding energy between faces includes that of their potentials, and spectra wouldn't show it as it stands. Members can differ in their site and coverage, and their own records have the known errors."], "members": [{"member": "4H-SiC(0001), with one OH on each top Si atom", "note": "1s of C bonded to 4 Si", "r²SCAN": -0.05, "HSE06": -0.06, "PBEsol": -0.05}, {"member": "AlN(0001), with OH on three in four of the top Al atoms and H₂O on the rest", "note": "1s of N bonded to 4 Al; its own record has a doubt; its sort is unchecked against measurements. Its polar slab has a field that, by a PBEsol test of one ending, lowers the top's lines against the substrate's own by roughly 0.55 eV, which can be most of a shift.", "r²SCAN": -0.16, "HSE06": -0.16, "PBEsol": -0.15}, {"member": "GaN(0001), with OH on three in four of the top Ga atoms and H₂O on the rest", "note": "1s of N bonded to 4 Ga; its own record has a doubt; its sort is unchecked against measurements. Its polar slab has a field that, by a PBEsol test of one ending, lowers the top's lines against the substrate's own by roughly 0.2 eV, which can be most of a shift.", "r²SCAN": 0.02, "HSE06": 0.02, "PBEsol": 0.02}, {"member": "hydroxylated wurtzite ZnO(0001), with 5.6 bridging OH per nm²", "note": "1s of O bonded to H and 3 Zn; its own record has a doubt. Its polar slab has a field that, by a PBEsol test of one ending, lowers the top's lines against the substrate's own by roughly 0.2 eV, which can be most of a shift.", "r²SCAN": 1.36, "HSE06": 1.47, "PBEsol": 1.16}], "agreement": {"margin": 0.1, "all methods": {"on_each_member's_sign": {"agree": 2, "disagree": 0, "too_close_to_tell": 2}, "on_each_pair's_order": {"agree": 4, "disagree": 0, "too_close_to_tell": 2}}, "HSE06 against r²SCAN": {"on_each_member's_sign": {"agree": 2, "disagree": 0, "too_close_to_tell": 2}, "on_each_pair's_order": {"agree": 4, "disagree": 0, "too_close_to_tell": 2}, "mean_difference": 0.025, "mean_absolute_difference_as_percent_of_the_mean_size": 7.5, "mean_absolute_difference_in_changes_between_members_as_percent_of_their_mean_size": 7.8}, "PBEsol against r²SCAN": {"on_each_member's_sign": {"agree": 2, "disagree": 0, "too_close_to_tell": 2}, "on_each_pair's_order": {"agree": 4, "disagree": 0, "too_close_to_tell": 2}, "mean_difference": -0.0475, "mean_absolute_difference_as_percent_of_the_mean_size": 13.2, "mean_absolute_difference_in_changes_between_members_as_percent_of_their_mean_size": 13.6}}}]}